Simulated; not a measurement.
{"subject": "A step of wet etching: the Si–Ge bond of Si(OSiH₃)₃–GeH₃, attacked in water by HF₂⁻, with 3 further water molecules", "context": "The cluster is a free molecule that stands for one site of SiGe under its native oxide, with no lattice to hold it. The etchant is met in buffered and dilute HF. Clusters and etchants are crossed systematically, so this needn't be a workable etch, and one step's rate isn't a film's etch rate.", "cluster_smiles": "[SiH3]O[Si:1](O[SiH3])(O[SiH3])[GeH3:2]", "etchant_smiles": "[F-:3].F", "numbered_atoms": "1 is the centre, 2 leaves it, and 3 or an atom like it attacks. Protons on N, O, S and halogens are free to move, so the names are of the starting forms.", "total_charge": -1, "method": {"search": "A learned potential (OrbMol-v2), with a correction for the solvent that we fitted to DFT, searched at random for the complexes, intermediates and saddles, with protons passing directly or by way of the other molecules. It kept only paths on which the named etchant breaks the named bond, though a water may bind the centre too, and which leave the cluster's other bonds whole. So an attack by another of the molecules, on another bond or on a capping group may be faster. Most of that search ran on a quicker network that we taught to copy the potential, which then refined the lowest. All structures are closed shells, so no path by way of radicals, or of the solid's own electrons and holes, was searched.", "structures_and_vibrations": "B3LYP-D4 in PySCF, in a C-PCM continuum of water with SMD's radii (but at least 2 Å for metals), then converged the lowest candidates, followed each saddle downhill to both its ends by relaxations in short steps, and gave the vibrations, by differences of its forces. Its basis is def2-SVP on H to F, and def2-TZVP on heavier atoms without the main groups' f functions, with diffuse functions on N, chalcogens and halogens. Every structure, vibration and energy here is from DFT or beyond. ", "energies": "Final energies are single points by PySCF, in the def2-TZVPD basis with density fitting, in SMD's continuum of water at 25 °C, with SMD18's radii for Br and I and at least 2 Å for each metal. Elements past Kr have def2's scalar-relativistic core potentials, and there is no other relativity, no spin–orbit coupling and no counterpoise correction. The second continuum is C-PCM, with 1.2 times the van der Waals radii (1.32 Å for H, and at least 2.4 Å for metals) and no surface tensions. The values in a vacuum are on the same structures. There most ions with two or more negative charges don't bind their last electrons, which only the basis holds in. CCSD(T) is a composite estimate of its basis limit in a vacuum, with ωB97M-V's solvation energy added: Hartree–Fock in quadruple zeta, MP2's correlation extrapolated from triple and quadruple zeta (both by PySCF), and Psi4's DLPNO-CCSD(T) less its local MP2 in triple zeta, with its normal cut-offs, but for a tight one on pairs and looser ones on triples. The bases are jun-cc-pV(n+d)Z for H, B to F and Al to Cl, cc-pwCVnZ for the d block, and aug-cc-pwCVnZ less its highest diffuse shell for the heavier p block, with core potentials from Cu on. The d block's outer cores and the heavier p block's d shells are correlated, and other cores are frozen. On 14 small reactions of ours, the local approximation was 0.014 eV (0.6% of their mean size) from canonical CCSD(T) on average, and at most 0.04 eV (3%), and bound every complex a little too weakly.", "charges_and_bond_orders": "Charges, Wiberg's bond orders (both in intrinsic atomic orbitals) and frontier levels are ωB97M-V's in SMD. Atoms are numbered by their lines in that point's own structure, and angles are in degrees.", "free_energies": "A free energy adds to each method's energy the zero-point and thermal terms of a rigid rotor and harmonic oscillator, with Grimme's free-rotor entropy for soft modes, at 1 mol/L. Each state is the lowest arrangement that was found for it, with no symmetry number or entropy of conformers, so values are for one bond. Changes of conformer and of hydrogen bonds, the moves of protons away from an intermediate's centre or within the reactants' and products' complexes, and a metal's uptake of water are all taken to be fast.", "barriers_and_rates": "The barrier is the largest rise in free energy along the path, from the separate reactants, their complex, or any intermediate that is reached before that rise's top. B3LYP-D4, with estimated thermal terms, judges which minima off the path are so reached. But where such a minimum seemed deep enough to raise the barrier, and its way in lay within about 30 kJ/mol of that top, ωB97M-V at 25 °C settles it for all methods. Every method's barrier is along the path that is lowest by ωB97M-V, which needn't be its own lowest. Rates are Eyring's, with no tunnelling or recrossing. The continuum is that of pure water at 25 °C at every temperature, which is a rough stand-in for a hot or concentrated bath, and its own entropy is counted in the energy. Bringing molecules together costs a gas's entropy here, so a barrier from the separate reactants probably grows too fast with temperature, by roughly 15 kJ/mol in 100 K, and these rates give no reliable activation energy."}, "known_errors": "These calculations missed their check against measurements, in every method. On 31 measured rates of molecules in water, ωB97M-V's barriers are 13 kJ/mol (17%) off on average, which is over a hundredfold in rate. It orders 49 of 53 clearly different pairs of molecules' rates rightly, but its differences are about as far off as the measured ones are large. Against 19 etch rates of Si, Ge and their compounds, each taken as one site's barrier, it's 27 kJ/mol (30%) off, and orders only 16 of 21 clear pairs rightly, so it doesn't predict selectivities. Its 22 activation energies are 30 kJ/mol (51%) too low on average. No molecule tested an oxidation, fluoride's attack on Si, or any bond of Si or Ge but Si–O, and nothing tested HfO₂, ZrO₂, a low-k film or any III–V compound but AlN. For bonds of Ge, ωB97M-V rightly makes SiGe slower than Si in TMAH, but with a barrier 40 kJ/mol (46%) too high. That of Ge in H₂O₂ is 57 (83%) too high, which wrongly makes it slower than Si there, though it really etches far faster. In our own tests, three new searches in place of the one, with an earlier and less thorough way of following them up, moved 102 barriers by 4 kJ/mol (6%) on average, 13 of them by over 10, and by at most 26. Converging and vibrating the structures again in a triple-zeta basis on every atom moved 21 smaller cases' barriers by 1.2 kJ/mol (1.4%) on average, and by at most 4. The forces leave out the grid's response. Adding it, on a finer grid, moved 34 structures' free energies by 0.3 kJ/mol on average (0.4% of a typical barrier), and by at most 3.", "separate_reactants": {"about": "The zero of every level is the cluster alone at 1 mol/L, and the etchant together with its waters at 1 mol/L, each in the continuum. The etchant's waters are arranged as in a further search, for forms with fewer hydrogen bonds, whose softer vibrations lower the free energy. ", "cluster": {"centre": "Si3", "centre's_charge": 1.56, "centre's_neighbours": [{"atoms": "Si3–Ge4", "group": "GeH₃, which leaves", "length_ang": 2.369, "bond_order": 0.91, "charge": 0.18}, {"atoms": "Si3–O2", "group": "O(Si)", "length_ang": 1.633, "bond_order": 0.73, "charge": -1.01, "hydrogen_bonds_accepted": 0, "angle_from_the_leaving_atom": 110}, {"atoms": "Si3–O5", "group": "O(Si)", "length_ang": 1.633, "bond_order": 0.73, "charge": -1.01, "hydrogen_bonds_accepted": 0, "angle_from_the_leaving_atom": 110}, {"atoms": "Si3–O7", "group": "O(Si)", "length_ang": 1.633, "bond_order": 0.73, "charge": -1.01, "hydrogen_bonds_accepted": 0, "angle_from_the_leaving_atom": 110}], "highest_filled_eV": -10.067, "lowest_empty_eV": 0.827, "imaginary_modes_counted_as_real_per_cm": ["12i"]}, "etchant_with_its_waters": {"molecules": "HF₂⁻ + 3 H₂O", "highest_filled_eV": -11.33, "imaginary_modes_counted_as_real_per_cm": ["52i"]}}, "mechanism": "associative: the centre takes a new group, and the bond breaks afterwards", "lowest_path_found": [{"point": "the reactants' complex", "molecules": "GeSi₄H₁₂O₃ + HF₂⁻ + 3 H₂O", "free_energy_at_25_C_kJ_per_mol": {"ωB97M-V": 46.4, "PBE0-D3(BJ)": 43.4, "r²SCAN-D4": 40.3, "LC-ωPBE-D3(BJ)": 48.4, "ωB97M-V in C-PCM": 47.4}, "energy_without_thermal_terms_by_ωB97M-V_kJ_per_mol": -30.9, "centre": "Si3", "centre's_charge": 1.54, "centre's_neighbours": [{"atoms": "Si3–Ge8", "group": "GeH₃, which leaves", "length_ang": 2.375, "bond_order": 0.91, "charge": 0.18}, {"atoms": "Si3–O2", "group": "O(Si)", "length_ang": 1.64, "bond_order": 0.73, "charge": -1.0, "hydrogen_bonds_accepted": 1, "angle_from_the_leaving_atom": 111}, {"atoms": "Si3–O4", "group": "O(Si)", "length_ang": 1.646, "bond_order": 0.71, "charge": -1.0, "hydrogen_bonds_accepted": 1, "angle_from_the_leaving_atom": 112}, {"atoms": "Si3–O6", "group": "O(Si)", "length_ang": 1.63, "bond_order": 0.74, "charge": -1.0, "hydrogen_bonds_accepted": 0, "angle_from_the_leaving_atom": 112}]}, {"point": "saddle 1", "what": "Between the two ends of its descents, Si3–F10 forms.", "unstable_mode_per_cm": "80i", "that_mode_mostly_changes": ["Si3–F10"], "free_energy_at_25_C_kJ_per_mol": {"ωB97M-V": 53.7, "PBE0-D3(BJ)": 61.3, "r²SCAN-D4": 47.6, "LC-ωPBE-D3(BJ)": 63.9, "ωB97M-V in C-PCM": 49.5}, "energy_without_thermal_terms_by_ωB97M-V_kJ_per_mol": -32.1, "centre": "Si3", "centre's_charge": 1.54, "centre's_neighbours": [{"atoms": "Si3–Ge8", "group": "GeH₃, which leaves", "length_ang": 2.371, "bond_order": 0.89, "charge": 0.17}, {"atoms": "Si3–O2", "group": "O(Si)", "length_ang": 1.65, "bond_order": 0.71, "charge": -1.01, "hydrogen_bonds_accepted": 0, "angle_from_the_leaving_atom": 118}, {"atoms": "Si3–O4", "group": "O(Si)", "length_ang": 1.688, "bond_order": 0.63, "charge": -1.03, "hydrogen_bonds_accepted": 0, "angle_from_the_leaving_atom": 101}, {"atoms": "Si3–O6", "group": "O(Si)", "length_ang": 1.649, "bond_order": 0.71, "charge": -1.0, "hydrogen_bonds_accepted": 0, "angle_from_the_leaving_atom": 119}, {"atoms": "Si3–F10", "group": "F", "length_ang": 2.251, "bond_order": 0.17, "charge": -0.64, "hydrogen_bonds_accepted": 2, "angle_from_the_leaving_atom": 77}]}, {"point": "intermediate 1", "what": "an adduct", "molecules": "GeSi₄H₁₂O₃F⁻ + HF + 3 H₂O", "free_energy_at_25_C_kJ_per_mol": {"ωB97M-V": 42.8, "PBE0-D3(BJ)": 46.8, "r²SCAN-D4": 36.3, "LC-ωPBE-D3(BJ)": 50.6, "ωB97M-V in C-PCM": 35.8}, "energy_without_thermal_terms_by_ωB97M-V_kJ_per_mol": -42.1, "centre": "Si3", "centre's_charge": 1.57, "centre's_neighbours": [{"atoms": "Si3–Ge8", "group": "GeH₃, which leaves", "length_ang": 2.397, "bond_order": 0.85, "charge": 0.11}, {"atoms": "Si3–O2", "group": "O(Si)", "length_ang": 1.689, "bond_order": 0.65, "charge": -0.99, "hydrogen_bonds_accepted": 1, "angle_from_the_leaving_atom": 120}, {"atoms": "Si3–O4", "group": "O(Si)", "length_ang": 1.675, "bond_order": 0.68, "charge": -1.0, "hydrogen_bonds_accepted": 0, "angle_from_the_leaving_atom": 123}, {"atoms": "Si3–O6", "group": "O(Si)", "length_ang": 1.761, "bond_order": 0.53, "charge": -1.01, "hydrogen_bonds_accepted": 1, "angle_from_the_leaving_atom": 93}, {"atoms": "Si3–F10", "group": "F", "length_ang": 1.788, "bond_order": 0.42, "charge": -0.64, "hydrogen_bonds_accepted": 0, "angle_from_the_leaving_atom": 86}]}, {"point": "saddle 2", "what": "Between the two ends of its descents, Si3–Ge8 breaks.", "unstable_mode_per_cm": "120i", "that_mode_mostly_changes": ["Si3–Ge8"], "free_energy_at_25_C_kJ_per_mol": {"ωB97M-V": 69.2, "PBE0-D3(BJ)": 73.5, "r²SCAN-D4": 61.9, "LC-ωPBE-D3(BJ)": 89.0, "ωB97M-V in C-PCM": 67.7}, "energy_without_thermal_terms_by_ωB97M-V_kJ_per_mol": -20.0, "centre": "Si3", "centre's_charge": 1.79, "centre's_neighbours": [{"atoms": "Si3–Ge8", "group": "GeH₃, which leaves", "length_ang": 2.759, "bond_order": 0.47, "charge": -0.18}, {"atoms": "Si3–O2", "group": "O(Si)", "length_ang": 1.66, "bond_order": 0.69, "charge": -0.99, "hydrogen_bonds_accepted": 1, "angle_from_the_leaving_atom": 89}, {"atoms": "Si3–O4", "group": "O(Si)", "length_ang": 1.668, "bond_order": 0.66, "charge": -1.0, "hydrogen_bonds_accepted": 1, "angle_from_the_leaving_atom": 81}, {"atoms": "Si3–O6", "group": "O(Si)", "length_ang": 1.646, "bond_order": 0.71, "charge": -1.01, "hydrogen_bonds_accepted": 0, "angle_from_the_leaving_atom": 92}, {"atoms": "Si3–F10", "group": "F", "length_ang": 1.682, "bond_order": 0.52, "charge": -0.63, "hydrogen_bonds_accepted": 0, "angle_from_the_leaving_atom": 173}]}, {"point": "intermediate 2", "what": "an intermediate with the bond broken and a new group on the centre", "molecules": "Si₄H₉O₃F + GeH₃⁻ + HF + 3 H₂O", "free_energy_at_25_C_kJ_per_mol": {"ωB97M-V": 33.4, "PBE0-D3(BJ)": 40.6, "r²SCAN-D4": 27.7, "LC-ωPBE-D3(BJ)": 58.8, "ωB97M-V in C-PCM": 29.4}, "energy_without_thermal_terms_by_ωB97M-V_kJ_per_mol": -41.0, "centre": "Si3", "centre's_charge": 2.0, "centre's_neighbours": [{"atoms": "Si3–Ge8", "group": "GeH₃, which leaves", "length_ang": 4.163, "bond_order": 0, "charge": -0.39}, {"atoms": "Si3–O2", "group": "O(Si)", "length_ang": 1.618, "bond_order": 0.73, "charge": -1.01, "hydrogen_bonds_accepted": 1, "angle_from_the_leaving_atom": 69}, {"atoms": "Si3–O4", "group": "O(Si)", "length_ang": 1.602, "bond_order": 0.76, "charge": -1.01, "hydrogen_bonds_accepted": 0, "angle_from_the_leaving_atom": 84}, {"atoms": "Si3–O6", "group": "O(Si)", "length_ang": 1.599, "bond_order": 0.76, "charge": -1.01, "hydrogen_bonds_accepted": 0, "angle_from_the_leaving_atom": 68}, {"atoms": "Si3–F10", "group": "F", "length_ang": 1.607, "bond_order": 0.63, "charge": -0.58, "hydrogen_bonds_accepted": 0, "angle_from_the_leaving_atom": 169}]}, {"point": "saddle 3", "what": "Between the two ends of its descents, H29 moves from F9 to O12 and H32 moves from O12 to Ge8.", "unstable_mode_per_cm": "944i", "that_mode_mostly_changes": ["O12–H32", "Ge8–H32"], "free_energy_at_25_C_kJ_per_mol": {"ωB97M-V": 43.5, "PBE0-D3(BJ)": 54.2, "r²SCAN-D4": 26.4, "LC-ωPBE-D3(BJ)": 66.9, "ωB97M-V in C-PCM": 39.0}, "energy_without_thermal_terms_by_ωB97M-V_kJ_per_mol": -32.3, "centre": "Si3", "centre's_charge": 1.99, "centre's_neighbours": [{"atoms": "Si3–Ge8", "group": "GeH₃, which leaves", "length_ang": 4.305, "bond_order": 0, "charge": -0.18}, {"atoms": "Si3–O2", "group": "O(Si)", "length_ang": 1.613, "bond_order": 0.75, "charge": -1.01, "hydrogen_bonds_accepted": 0, "angle_from_the_leaving_atom": 151}, {"atoms": "Si3–O4", "group": "O(Si)", "length_ang": 1.607, "bond_order": 0.74, "charge": -1.01, "hydrogen_bonds_accepted": 0, "angle_from_the_leaving_atom": 59}, {"atoms": "Si3–O6", "group": "O(Si)", "length_ang": 1.61, "bond_order": 0.75, "charge": -1.01, "hydrogen_bonds_accepted": 0, "angle_from_the_leaving_atom": 56}, {"atoms": "Si3–F10", "group": "F", "length_ang": 1.618, "bond_order": 0.61, "charge": -0.59, "hydrogen_bonds_accepted": 0, "angle_from_the_leaving_atom": 105}], "other_changing_bonds": [{"atoms": "Ge8–H32", "length_ang": 1.909, "bond_order": 0.49}, {"atoms": "F9–H29", "length_ang": 1.425, "bond_order": 0.2}, {"atoms": "O12–H29", "length_ang": 1.038, "bond_order": 0.64}, {"atoms": "O12–H32", "length_ang": 1.198, "bond_order": 0.43}]}, {"point": "the products' complex", "molecules": "Si₄H₉O₃F₂⁻ + GeH₄ + 3 H₂O", "free_energy_at_25_C_kJ_per_mol": {"ωB97M-V": -90.2, "PBE0-D3(BJ)": -60.6, "r²SCAN-D4": -86.8, "LC-ωPBE-D3(BJ)": -70.5, "ωB97M-V in C-PCM": -88.0}, "energy_without_thermal_terms_by_ωB97M-V_kJ_per_mol": -173.4, "centre": "Si3", "centre's_charge": 1.93, "centre's_neighbours": [{"atoms": "Si3–Ge8", "group": "GeH₄, which leaves", "length_ang": 4.225, "bond_order": 0, "charge": 0.38}, {"atoms": "Si3–O2", "group": "O(Si)", "length_ang": 1.675, "bond_order": 0.66, "charge": -1.0, "hydrogen_bonds_accepted": 1}, {"atoms": "Si3–O4", "group": "O(Si)", "length_ang": 1.675, "bond_order": 0.66, "charge": -0.99, "hydrogen_bonds_accepted": 1}, {"atoms": "Si3–O6", "group": "O(Si)", "length_ang": 1.66, "bond_order": 0.69, "charge": -1.01, "hydrogen_bonds_accepted": 0}, {"atoms": "Si3–F9", "group": "F", "length_ang": 1.766, "bond_order": 0.43, "charge": -0.62, "hydrogen_bonds_accepted": 0}, {"atoms": "Si3–F10", "group": "F", "length_ang": 1.688, "bond_order": 0.51, "charge": -0.64, "hydrogen_bonds_accepted": 0}]}], "barrier": {"at_25_C_kJ_per_mol": {"ωB97M-V": 69.2, "PBE0-D3(BJ)": 73.5, "r²SCAN-D4": 61.9, "LC-ωPBE-D3(BJ)": 89.0, "ωB97M-V in C-PCM": 67.7}, "range_over_the_methods_kJ_per_mol": 27.1, "that_range_as_percent_of_ωB97M-V's_barrier": 39, "by_ωB97M-V_it_runs": "from the separate reactants to saddle 2", "its_parts_by_ωB97M-V_kJ_per_mol": {"energy_in_a_vacuum": -95.5, "the_continuum": 75.5, "zero_point_energy": 15.1, "thermal_enthalpy": -9.4, "minus_T_times_entropy": 83.6}, "the_same_rise_by_the_structures'_B3LYP-D4_kJ_per_mol": 97.0}, "rates": [{"celsius": 25, "barrier_by_ωB97M-V_kJ_per_mol": 69.2, "log10_of_the_rate_per_second_with_1_mol_per_L_of_etchant": {"ωB97M-V": 0.7, "PBE0-D3(BJ)": -0.1, "r²SCAN-D4": 1.9, "LC-ωPBE-D3(BJ)": -2.8, "ωB97M-V in C-PCM": 0.9}, "log10_of_the_dilute_rate_constant_from_the_separate_reactants_by_ωB97M-V_L_per_mol_s": 0.7}, {"celsius": 80, "barrier_by_ωB97M-V_kJ_per_mol": 83.0, "log10_of_the_rate_per_second_with_1_mol_per_L_of_etchant": {"ωB97M-V": 0.6, "PBE0-D3(BJ)": -0.1, "r²SCAN-D4": 1.7, "LC-ωPBE-D3(BJ)": -2.3, "ωB97M-V in C-PCM": 0.8}}], "net_reaction": {"about": "That bond's reaction with the neutral reagent, between separate molecules in the continuum with no explicit water, each at 1 mol/L but for water, which is pure. Against eight measured equilibria, ωB97M-V's net reactions are 28 kJ/mol (109%) too favourable for the four in which HF replaces a borate's OH, and 6 (47%) off on average for the rest. Against the NBS tables (Wagman et al., J. Phys. Chem. Ref. Data 11, Suppl. 2, 1982), ωB97M-V in SMD hydrates a lone HF 14 kJ/mol (43%) too weakly, and a water 4 kJ/mol (16%) too strongly, which by itself makes the side with HF too high.", "smiles": "F + [SiH3]O[Si]([GeH3])(O[SiH3])O[SiH3] >> F[Si](O[SiH3])(O[SiH3])O[SiH3] + [GeH4]", "free_energy_at_25_C_kJ_per_mol": {"ωB97M-V": -142.6, "PBE0-D3(BJ)": -125.6, "r²SCAN-D4": -144.2, "LC-ωPBE-D3(BJ)": -130.9, "CCSD(T)": -141.5, "ωB97M-V in C-PCM": -144.8}, "energy_without_thermal_terms_by_ωB97M-V_kJ_per_mol": -134.5}, "other_saddles_or_held_points": {"about": "These are the structures' own B3LYP-D4 energies, with no thermal terms, above the reactants' complex. None is on the paths above.", "list": [{"between": ["an adduct", "an adduct"], "is_a_saddle": true, "energy_kJ_per_mol": 33.4, "changing_bonds_ang": ["O–H 1.26", "O–H 1.16"]}, {"between": ["intermediate 1", "an adduct"], "is_a_saddle": true, "energy_kJ_per_mol": 52.8, "changing_bonds_ang": ["Si–F 2.24", "F–H 1.19", "O–H 1.17"]}, {"between": ["an intermediate with the bond broken and a new group on the centre", "an adduct"], "is_a_saddle": true, "energy_kJ_per_mol": 60.1, "changing_bonds_ang": ["O–H 1.43", "Si–Ge 3.19", "O–H 1.06"]}, {"between": ["an intermediate with the bond broken and a new group on the centre", "an adduct"], "is_a_saddle": true, "energy_kJ_per_mol": 63.5, "changing_bonds_ang": ["Si–Ge 3.30"]}, {"between": ["intermediate 1", "an adduct"], "is_a_saddle": true, "energy_kJ_per_mol": 65.5, "changing_bonds_ang": ["Si–F 2.25", "F–H 1.20", "O–H 1.15"]}, {"between": ["an intermediate with the bond broken and a new group on the centre", "an adduct"], "is_a_saddle": true, "energy_kJ_per_mol": 66.2, "changing_bonds_ang": ["Si–Ge 3.48"]}, {"between": ["the products' complex", "an intermediate with the bond broken and a new group on the centre"], "is_a_saddle": true, "energy_kJ_per_mol": 69.7, "changing_bonds_ang": ["Ge–H 3.17", "O–H 2.52"]}, {"between": ["an intermediate with the bond broken and a new group on the centre", "an intermediate with the bond broken and a new group on the centre"], "is_a_saddle": true, "energy_kJ_per_mol": 74.2, "changing_bonds_ang": ["O–H 2.29"]}]}, "starts_in_the_search": 8490, "series": ["Si–GeH₃, with GeH₃ or OSiH₃ on the centre, in which what changes is the number of OSiH₃ groups on the centre", "Si(OSiH₃)₃–GeH₃ with each etchant"], "structures_ang": {"the separate cluster": ["Si -0.483 2.704 -0.866", "O 0.263 1.235 -0.905", "Si 0.215 -0.350 -0.514", "Ge 0.981 -1.669 -2.326", "O 1.154 -0.593 0.800", "Si 1.936 0.060 2.096", "O -1.324 -0.743 -0.133", "Si -2.411 -1.137 1.043", "H -0.449 3.286 -2.228", "H -1.888 2.546 -0.420", "H 0.243 3.590 0.074", "H 2.423 -1.278 -2.706", "H 0.963 -3.164 -1.949", "H 0.078 -1.466 -3.559", "H 1.180 -0.258 3.330", "H 2.036 1.531 1.937", "H 3.291 -0.533 2.173", "H -3.071 -2.410 0.670", "H -1.714 -1.292 2.342", "H -3.423 -0.060 1.142"], "the reactants' complex": ["Si 1.959 -0.866 -1.761", "O 0.745 0.017 -1.039", "Si -0.831 -0.210 -0.647", "O -0.881 -1.349 0.541", "Si -1.662 -2.797 0.794", "O -1.611 -0.863 -1.920", "Si -2.348 -0.748 -3.389", "Ge -1.816 1.831 0.061", "F 0.995 3.292 2.326", "F 0.429 1.564 3.707", "O 1.095 -0.773 2.601", "O 3.445 0.160 1.406", "O 2.161 2.338 0.117", "H 1.493 -1.330 -3.089", "H 2.297 -2.035 -0.918", "H 3.124 0.028 -1.913", "H -3.121 -2.612 0.625", "H -1.351 -3.213 2.178", "H -1.168 -3.807 -0.170", "H -3.159 0.491 -3.444", "H -1.319 -0.720 -4.455", "H -3.218 -1.934 -3.557", "H -3.293 1.844 -0.377", "H -1.755 1.959 1.592", "H -1.099 3.032 -0.580", "H 0.708 2.435 3.018", "H 0.799 0.074 3.014", "H 0.424 -0.973 1.924", "H 3.106 0.959 0.946", "H 2.637 -0.226 1.815", "H 1.531 1.729 -0.306", "H 1.683 2.704 0.899"], "saddle 1": ["Si -1.201 -2.328 -1.968", "O -0.343 -1.265 -1.048", "Si -0.150 -1.021 0.573", "O -0.980 -2.359 1.179", "Si -0.591 -3.762 1.934", "O 1.363 -1.380 1.121", "Si 2.848 -0.660 1.094", "Ge -1.351 0.757 1.581", "F -2.519 0.913 -2.529", "F 0.944 0.800 -0.172", "O 1.328 3.265 0.605", "O -0.226 1.646 -2.321", "O -0.019 4.275 -1.550", "H -0.994 -1.958 -3.386", "H -2.647 -2.275 -1.646", "H -0.715 -3.715 -1.755", "H -0.008 -3.504 3.276", "H -1.835 -4.552 2.096", "H 0.382 -4.557 1.141", "H 2.869 0.632 1.815", "H 3.738 -1.599 1.829", "H 3.391 -0.512 -0.275", "H -1.872 1.777 0.549", "H -0.449 1.530 2.570", "H -2.576 0.262 2.391", "H 0.217 1.248 -1.518", "H 1.205 2.307 0.370", "H 0.843 3.377 1.437", "H -0.193 2.621 -2.154", "H -1.551 1.219 -2.421", "H 0.599 4.804 -2.079", "H 0.491 4.016 -0.740"], "intermediate 1": ["Si -1.934 -0.514 -1.944", "O -0.681 -0.149 -0.924", "Si 0.380 -1.166 -0.092", "O 1.901 -1.361 -0.766", "Si 2.542 -2.380 -1.886", "O 0.946 0.166 0.912", "Si 2.457 0.767 1.118", "Ge -0.394 -2.426 1.793", "F -3.939 3.155 0.047", "F -0.216 -2.531 -1.082", "O -0.050 2.509 -1.288", "O -0.991 1.263 2.460", "O -1.637 3.281 0.778", "H -2.626 0.771 -2.208", "H -1.463 -1.066 -3.236", "H -2.894 -1.450 -1.314", "H 3.972 -2.008 -2.029", "H 2.464 -3.797 -1.452", "H 1.883 -2.235 -3.207", "H 2.365 1.817 2.166", "H 3.422 -0.262 1.582", "H 2.993 1.400 -0.115", "H -1.944 -2.502 1.820", "H 0.026 -1.872 3.178", "H 0.084 -3.900 1.755", "H 0.897 2.694 -1.206", "H -0.146 1.542 -1.123", "H -1.033 3.082 0.015", "H -0.284 0.829 1.916", "H -1.683 0.591 2.552", "H -1.452 2.555 1.432", "H -2.967 3.196 0.350"], "saddle 2": ["Si -2.422 -1.040 -0.229", "O -0.902 -1.040 0.429", "Si 0.057 0.054 1.229", "O 1.561 0.456 0.631", "Si 2.682 1.650 0.870", "O -0.550 0.911 2.497", "Si -1.490 2.222 2.832", "Ge -0.725 1.974 -0.592", "F -0.734 -2.956 -2.766", "F 0.692 -1.149 2.217", "O 2.430 -1.657 -1.079", "O 0.469 -3.480 -0.244", "O 0.622 -0.964 -2.938", "H -3.350 -0.269 0.631", "H -2.424 -0.468 -1.593", "H -2.853 -2.455 -0.283", "H 3.102 2.180 -0.447", "H 3.858 1.070 1.562", "H 2.105 2.732 1.700", "H -1.551 2.331 4.308", "H -2.859 2.045 2.295", "H -0.901 3.461 2.274", "H -2.124 2.662 -0.845", "H 0.205 3.249 -0.538", "H -0.402 1.501 -2.068", "H 0.037 -3.528 -1.119", "H 2.254 -0.944 -0.433", "H 1.880 -2.407 -0.752", "H 0.000 -2.741 0.192", "H -0.198 -2.089 -2.852", "H 1.356 -1.150 -2.284", "H 0.176 -0.162 -2.604"], "intermediate 2": ["Si -1.368 -1.751 0.875", "O -0.393 -1.481 -0.448", "Si -0.375 -0.901 -1.959", "O -1.834 -0.495 -2.480", "Si -3.098 0.541 -2.727", "O 0.722 0.252 -2.113", "Si 1.352 1.761 -2.325", "Ge -0.952 2.176 0.785", "F 1.721 0.140 3.932", "F 0.117 -2.120 -2.884", "O 1.994 -2.455 3.065", "O 2.383 -1.394 0.546", "O 2.038 1.013 1.739", "H -1.200 -3.171 1.259", "H -0.925 -0.872 1.976", "H -2.775 -1.480 0.512", "H -4.046 0.447 -1.597", "H -2.598 1.924 -2.879", "H -3.766 0.107 -3.977", "H 2.359 2.009 -1.272", "H 0.272 2.770 -2.267", "H 2.001 1.798 -3.657", "H -1.475 3.539 0.128", "H -1.760 1.236 -0.225", "H -2.089 2.128 1.913", "H 1.176 1.412 1.409", "H 2.755 -2.881 3.487", "H 2.303 -1.880 1.402", "H 1.910 -1.583 3.509", "H 2.180 0.188 1.196", "H 1.848 0.560 2.965", "H 1.523 -1.535 0.112"], "saddle 3": ["Si 1.965 -1.636 -2.442", "O 2.565 -0.454 -1.449", "Si 2.228 0.498 -0.191", "O 1.940 -0.288 1.180", "Si 1.844 -1.629 2.128", "O 1.179 1.682 -0.496", "Si -0.173 2.108 -1.348", "Ge -0.534 2.061 2.718", "F -0.125 -0.779 -0.838", "F 3.617 1.282 0.080", "O -3.724 -0.393 0.095", "O -1.327 -0.588 1.302", "O -2.325 -1.044 -2.166", "H 0.911 -1.127 -3.342", "H 1.523 -2.825 -1.685", "H 3.125 -2.036 -3.282", "H 1.144 -2.718 1.410", "H 1.108 -1.273 3.360", "H 3.216 -2.071 2.476", "H -0.150 1.504 -2.699", "H -1.415 1.757 -0.636", "H -0.108 3.584 -1.486", "H -0.638 3.399 1.880", "H -1.250 2.556 4.041", "H 0.968 2.195 3.195", "H -2.347 -0.370 -2.862", "H -4.356 -1.099 0.295", "H -3.332 -0.632 -0.785", "H -0.777 -0.660 0.424", "H -2.272 -0.505 0.991", "H -1.434 -0.937 -1.724", "H -1.045 0.438 1.854"], "the products' complex": ["Si 1.448 -3.197 -0.283", "O 1.399 -1.587 0.101", "Si 0.454 -0.337 -0.492", "O -1.005 0.008 0.254", "Si -2.522 -0.616 0.019", "O 0.927 0.499 -1.846", "Si 0.670 0.299 -3.459", "Ge -1.675 3.285 -0.943", "F -0.384 -1.505 -1.518", "F 1.251 0.761 0.511", "O 2.853 -0.938 2.401", "O 0.920 0.152 4.143", "O -0.910 1.579 2.550", "H 2.517 -3.778 0.566", "H 1.799 -3.408 -1.706", "H 0.170 -3.877 0.031", "H -3.029 -0.327 -1.341", "H -2.556 -2.075 0.273", "H -3.396 0.058 1.009", "H -0.772 0.291 -3.801", "H 1.297 -0.951 -3.956", "H 1.310 1.452 -4.138", "H -2.746 2.777 0.036", "H -2.056 4.699 -1.420", "H -0.311 3.336 -0.239", "H 3.142 -1.811 2.706", "H -1.604 2.345 -2.156", "H 2.361 -1.114 1.567", "H 0.302 0.662 3.573", "H 1.587 -0.223 3.527", "H -0.878 1.084 1.700", "H -0.563 2.457 2.332"]}, "run_times": ["search by a learned potential (OrbMol-v2) plus a model of solvation (32 atoms): 675 s on 32 vCPUs (AMD EPYC).", "convergence of saddles, with the descents to their ends, by B3LYP-D4 in C-PCM water, in PySCF, 11 runs (32 atoms): 841 to 2,009 s each on 16 vCPUs (AMD EPYC, Intel Xeon).", "relaxation of the lowest candidates by B3LYP-D4 in C-PCM water, in PySCF, 4 runs (32 atoms): 701 to 801 s each on 16 vCPUs (AMD EPYC, Intel Xeon).", "vibrations by B3LYP-D4 in C-PCM water, in PySCF, 7 runs (32 atoms): 977 to 1,641 s each on 32 vCPUs (AMD EPYC, Intel Xeon).", "def2-TZVPD single points in PySCF, in four functionals in SMD water, and in ωB97M-V also in C-PCM and a vacuum, 10 runs (32 atoms): 711 to 1,104 s each on 8 vCPUs (AMD EPYC, Intel Xeon).", "search by a learned potential (OrbMol-v2) plus a model of solvation, 3 runs (12 to 20 atoms): 192 to 333 s each on 16 vCPUs (AMD EPYC, Intel Xeon).", "relaxation of the lowest candidates by B3LYP-D4 in C-PCM water, in PySCF, 2 runs (17 to 20 atoms): 213 to 370 s each on 8 vCPUs (AMD EPYC).", "vibrations by B3LYP-D4 in C-PCM water, in PySCF, 2 runs (17 to 20 atoms): 227 to 581 s each on 16 vCPUs (AMD EPYC).", "relaxation of the lowest candidates by B3LYP-D4 in C-PCM water, in PySCF, 3 runs (2 to 12 atoms): 12 to 105 s each on 4 vCPUs (AMD EPYC).", "vibrations by B3LYP-D4 in C-PCM water, in PySCF, 3 runs (2 to 12 atoms): 7 to 189 s each on 4 vCPUs (AMD EPYC).", "search by a learned potential (OrbMol-v2) plus a model of solvation, 2 runs (2 to 5 atoms): 11 to 15 s each on 4 vCPUs (AMD EPYC).", "def2-TZVPD single points in PySCF, in four functionals in SMD water, and in ωB97M-V also in C-PCM and a vacuum, 5 runs (2 to 20 atoms): 11 to 471 s each on 4 vCPUs (AMD EPYC, Intel Xeon)."]}